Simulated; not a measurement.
{"formula": "ZrTi2NiIr2Al3", "space_group": "Amm2", "property": "Bader charges", "method": {"name": "r²SCAN, with Bader's analysis of the density", "program": "our DFT code", "known_error": "In our tests on over 100 crystals, our DFT code's and VASP's mean charges of an element differed by 0.01 e in the median, and by about 0.3 e at most, in perchlorates, where our DFT code's match a calculation with all the electrons."}, "notes": ["Sites are numbered by element in the order of the structure's list, and are given only where an element's atoms differ by 0.05 e or more.", "A Bader charge is not an oxidation state: in a salt it's usually smaller, and in an alloy it also counts how the atoms share the space.", "Our own script averages the atoms' charges, and gives any maximum of the density on a bond between two like atoms of a non-metal or metalloid to those atoms.", "Electrons between the atoms, as in an electride, count as an atom's unless the density has a maximum there.", "The values leave out spin–orbit coupling."], "values": {"mean_charges_e": {"Zr": 1.57, "Ti": 1.47, "Ni": -3.05, "Ir": -2.92, "Al": 1.46}, "charges_of_unlike_sites_e": {"Al1": 1.41, "Al2": 1.48}, "mean_basin_volumes_Å3": {"Zr": 13.0, "Ti": 10.0, "Ni": 24.4, "Ir": 27.8, "Al": 8.6}}, "structure": {"cell": {"a": 3.108, "b": 12.526, "c": 7.128}, "sites": [["Zr", "2a", 0, 0, 0], ["Ti", "4d", 0, 0.1962, 0.4072], ["Ni", "2a", 0, 0, 0.6081], ["Ir", "4e", 0.5, 0.1713, 0.1084], ["Al", "2b", 0.5, 0, 0.3526], ["Al", "4e", 0.5, 0.1331, 0.7301]], "relaxed_in": "r²SCAN", "starting_structure": "a calculated one from the Open Quantum Materials Database"}, "ground_state": {"method": "r²SCAN", "program": "our DFT code", "energy_above_hull_meV_per_atom": 52, "magnetic_order": "none"}, "run_times": {"this_property": ["Our DFT code, r²SCAN single point with Bader charges (9 atoms, 660 k-points): 47 s on 4 vCPUs (AMD EPYC)."]}}